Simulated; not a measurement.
{"formula": "Nb4GaC2N", "space_group": "P-6m2", "property": "optical response and colour of a metal", "method": {"name": "r²SCAN", "program": "dft", "known_error": "In our tests on 21 metals, its reflectance near 633 nm missed the measured one by 4 percentage points in the median, but by 19 to 28 in copper, TiN and AuAl₂, and in an earlier test by 38 in VN."}, "notes": ["The spectrum is that of independent particles, without local fields or spin–orbit coupling. The free electrons' damping isn't calculated, but taken as 0.1 eV. The transitions between bands are smeared by 0.1 eV, and their lifetimes, which would smooth peaks and dips, are left out.", "A reflectance is a flat surface's at normal incidence, and the colour is that of its mirror reflection in daylight. They and ε are means over polarisations. The film is free-standing and has that mean ε, and the sunlight is AM1.5G. The sphere is far smaller than the wavelength, and a value for a range is a mean over photon energy.", "The lowest plasmon is taken as the first energy at which ε₁ rises through zero with an ε₂ under 2, or under 5 if that zero is sharp. The strongest peak of energy loss can lie far higher. Over 8 eV ε₁ often grazes zero, so the plasmon can be many eV wide, and another zero could have counted. Its energy hasn't been tested against measurement."], "values": {"unscreened_plasma_energy_of_free_electrons_eV": 4.7, "least_unscreened_plasma_energy_over_polarisations_eV": 3.14, "polarisation_of_plasmon_and_onset": "across c", "lowest_plasmon_eV": 19.38, "interband_onset_eV": null, "reflectance_percent": {"450 nm": 49, "550 nm": 51, "633 nm": 50, "650 nm": 50}, "permittivity_at_633_nm": {"ε1": 5.7, "ε2": 20}, "interband_ε2": {"0.5 eV": 61, "0.75 eV": 43, "1 eV": 21, "1.25 eV": 19, "1.5 eV": 15, "2 eV": 20, "3 eV": 17, "5 eV": 10}, "colour_CIELAB": {"L*": 76, "a*": -2, "b*": 2, "C*": 2}, "sunlight_absorbed_by_an_opaque_piece_percent": 44, "daylight_through_a_10_nm_film_percent": 22, "width_of_hyperbolic_range_eV": 0.0, "absorption_of_a_small_sphere_in_water_um2_per_um3": {"400 to 700 nm": 12, "700 to 1350 nm": 6.5}, "mean_interband_ε2_from_800_to_2500_nm": 29}, "structure": {"cell": {"a": 3.145, "c": 12.058}, "sites": [["Nb", "2g", 0, 0, 0.3813], ["Nb", "2h", "1/3", "2/3", 0.1838], ["Ga", "1a", 0, 0, 0], ["C", "2i", "2/3", "1/3", 0.2792], ["N", "1d", "1/3", "2/3", 0.5]], "relaxed_in": "r²SCAN", "starting_structure": "a calculated one from the Open Quantum Materials Database"}, "ground_state": {"method": "r²SCAN", "program": "dft", "energy_above_hull_meV_per_atom": 50, "magnetic_order": "none"}, "notes_on_the_results": {"notes": ["The free electrons' plasma energy is 4.70 eV (5.3 across c and 3.1 along c). The plasmon is given for light polarised across c, where the crystal conducts best. That polarisation's ε₁ first rises through zero at 1.46 eV, but with an ε₂ of 14 that is too damped to count as a plasmon. The lowest zero that is sharp, or has little loss, is the plasmon at 19.38 eV.", "Up to 8 eV, the mean ε₂ of the transitions between bands has local peaks of 20 at 2.2 eV and 12 at 5.4 eV. For light polarised across c, the ε₂ of the transitions between bands is already over 1 at 0.3 eV, the lowest energy that is looked at, so no onset is given. A clear window, in which it stays under 1 just above the plasmon, is looked for only where the plasmon lies under 5 eV.", "At 633 nm, depending on the polarisation, it reflects 49% across c and 51% along c, a contrast of 2 points.", "Between 0.5 and 5 eV, a small sphere of it in water absorbs with its most prominent peak at 1.44 eV, where its cross-section for each volume is 9.4 μm² per μm³ and ε is −0.95 + 14i for the polarisation that absorbs most. By 5 eV that cross-section has risen further, to 40. The sphere's plasmon needs ε₁ near −3.5 and a small ε₂.", "From 5.50 eV to 6.41 eV, ε₁ is negative for one polarisation and positive for another, and that is the widest of several such stretches. But to count as hyperbolic it has to be larger in size than ε₂ in both, and no such range is 0.05 eV wide. Within that stretch it comes nearest at 5.82 eV, where ε is −1.6 + 10i across c and 1.6 + 10i along c."]}, "run_times": {"this_property": ["r²SCAN single point with independent-particle optics (8 atoms, 784 k-points, 95 bands, k·p interpolation between the k-points): 75 s on 4 vCPUs (AMD EPYC)."]}}